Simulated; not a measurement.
{"series": "XPS lines: interstitial H beside site 75 in a stack of amorphous Al₂O₃ on amorphous InGaZnO₄, and in stacks made from the same glass, by the channel's share of In among In and Ga", "what_changes": "the channel's share of In among In and Ga, and with it the glass's own bonds and built-in field, as it rearranged when its cations were replaced. So a change between members is partly an accident of this small cell, and needn't have the sign of the mean over a film. The atom with the hole differs too, as each member says", "about": "These values are gathered from the members' own records, and the series may have further members that aren't given here. A pair of members is compared in the methods that have both. The methods disagree on it if two put it in opposite orders, each by more than any stated margin, and it's otherwise too close to tell if one is within that margin. Signs are counted likewise. A percentage is null where the mean size is within the margin. Agreement between methods doesn't show that they're right.", "quantities": [{"quantity": "the change that the defect makes in an atom's O 1s binding energy, in eV, with the defect in charge +1", "methods_and_checks": [{"for": ["50%: interstitial H, 4.7 Å into the amorphous InGaZnO₄ from interface 1: O241, 3.5 Å from the defect's centre, with bonds to two Zn, one Ga and one In", "50%: interstitial H, 4.7 Å into the amorphous InGaZnO₄ from interface 1: O90, bonded to the added H, with bonds to one Ga, one H and one In"], "about": "XPS binding energies by ΔSCF in VASP 6.6.1, with plane waves to 420 eV and PAW potentials, in the screened hybrid HSE06, the meta-GGA r²SCAN and the GGA PBEsol, each self-consistent. A binding energy is the total energy with one core electron taken from one atom, less the ground state's, with the atoms held. The valence electrons relax about the hole. The hole is spherical and has no spin, and the other core electrons are frozen, so there are no multiplets, spin–orbit splittings, satellites or widths. The structures were relaxed beforehand in our DFT code's HSE06. The runs have the one k-point (¼, ¼, ¼). The electron leaves the cell, and the hole's periodic images are removed by this study's own solution of Komsa and Pasquarello's model, with the layers' calculated optical permittivities. That leaves a lone hole at its nearest interface, with the thick layer on each side going on for ever, and with any layer of under 8.5 Å between them as it is. No layer has free carriers. The defect has the lowest form that a search found near its site, from starts that were built by rule or proposed by learned potentials. It's named as it was built, and its bonds show what it became. Only a few of the added and near atoms have a hole. Most near ones were picked for a bond to an added atom or for the largest change of their potential in our DFT code, so they aren't typical. Each charge has the spin that a search for lower electronic states found in our DFT code, and keeps it with the hole. Of the charges that stayed at the defect, those given are up to three that HSE06 has lowest as the Fermi level crosses the upper half of the gap of amorphous InGaZnO₄, with the one at its top, and the neutral one of a bare O vacancy. None under −4 was tried, and those over +4 only for some impurities and added protons. The defect's own images are removed by that model too, with static permittivities, and its cell is lined up with the clean stack at the far atoms. Each binding energy is calculated as a difference from the same line in a gas, and put on an absolute scale by the measured O 1s at 539.9 eV in H₂O (as given in Huang, J. Chem. Theory Comput., 20, 7990, 2024). A shift uses no measured value. The valence edge of amorphous InGaZnO₄ is its bulk's, at the layer's middle in the clean stack, in each functional's own bands, and a crystal's includes spin–orbit coupling. Its distance from this cell's last filled level is our DFT code's, with r²SCAN's for PBEsol. A measurement from the Fermi level is higher by that level's height over the edge. Against measurements, this study's HSE06 values (r²SCAN's at metals) were off on average by 0.32 eV (28.4%) in 55 shifts of atoms at interfaces or defects (with the right sign in 50 of the 51 of 0.3 eV or more), 0.33 eV (12.1%) in 16 shifts between layers (with the right sign in 16 of the 16 of 0.3 eV or more) and 0.42 eV (42% of a typical shift of 1 eV) in 38 lines counted from another element's or from a metal's Fermi level. Our marks are 25% with nine right signs in ten for each of the first two groups, and 0.5 eV for the third. By those, the first misses. Without GeO₂'s values, whose miss led us to change Ge's PAW file, the first group was 0.29 eV (26.6%) off, and the first misses. 49 more measured values have no calculated one. A measured peak's assignment to a bonding is itself often inferred, and some were measured on another shell, as Ga's and Ge's 3d. Of the shifts in the first two groups, O's 12 were 0.50 eV (32.1%) off. As a test of the frozen core, HSE06's shifts between gas molecules were set against all-electron ΔSCF in PySCF: O 1s was, on average over 15 shifts, 0.02 eV (1%) off. Each value is one atom's, in one small model, and atoms of one bonding differ by a few tenths of an eV in a glass. The core is frozen but for the hole."}, {"for": ["75%: interstitial H, 6.8 Å into the amorphous In₃GaZn₂O₈ from interface 2: O242, bonded to the added H, with bonds to two In, one H and one Zn"], "about": "XPS binding energies by ΔSCF in VASP 6.6.1, with plane waves to 420 eV and PAW potentials, in the screened hybrid HSE06, the meta-GGA r²SCAN and the GGA PBEsol, each self-consistent. A binding energy is the total energy with one core electron taken from one atom, less the ground state's, with the atoms held. The valence electrons relax about the hole. The hole is spherical and has no spin, and the other core electrons are frozen, so there are no multiplets, spin–orbit splittings, satellites or widths. The structures were relaxed beforehand in our DFT code's HSE06. The runs have the one k-point (¼, ¼, ¼). The electron leaves the cell, and the hole's periodic images are removed by this study's own solution of Komsa and Pasquarello's model, with the layers' calculated optical permittivities. That leaves a lone hole at its nearest interface, with the thick layer on each side going on for ever, and with any layer of under 8.5 Å between them as it is. No layer has free carriers. The defect has the lowest form that a search found near its site, from starts that were built by rule or proposed by learned potentials. It's named as it was built, and its bonds show what it became. Only a few of the added and near atoms have a hole. Most near ones were picked for a bond to an added atom or for the largest change of their potential in our DFT code, so they aren't typical. Each charge has the spin that a search for lower electronic states found in our DFT code, and keeps it with the hole. Of the charges that stayed at the defect, those given are up to three that HSE06 has lowest as the Fermi level crosses the upper half of the gap of amorphous In₃GaZn₂O₈, with the one at its top, and the neutral one of a bare O vacancy. None under −4 was tried, and those over +4 only for some impurities and added protons. The defect's own images are removed by that model too, with static permittivities, and its cell is lined up with the clean stack at the far atoms. Each binding energy is calculated as a difference from the same line in a gas, and put on an absolute scale by the measured O 1s at 539.9 eV in H₂O (as given in Huang, J. Chem. Theory Comput., 20, 7990, 2024). A shift uses no measured value. The valence edge of amorphous In₃GaZn₂O₈ is its bulk's, at the layer's middle in the clean stack, in each functional's own bands, and a crystal's includes spin–orbit coupling. Its distance from this cell's last filled level is our DFT code's, with r²SCAN's for PBEsol. A measurement from the Fermi level is higher by that level's height over the edge. Against measurements, this study's HSE06 values (r²SCAN's at metals) were off on average by 0.32 eV (28.4%) in 55 shifts of atoms at interfaces or defects (with the right sign in 50 of the 51 of 0.3 eV or more), 0.33 eV (12.1%) in 16 shifts between layers (with the right sign in 16 of the 16 of 0.3 eV or more) and 0.42 eV (42% of a typical shift of 1 eV) in 38 lines counted from another element's or from a metal's Fermi level. Our marks are 25% with nine right signs in ten for each of the first two groups, and 0.5 eV for the third. By those, the first misses. Without GeO₂'s values, whose miss led us to change Ge's PAW file, the first group was 0.29 eV (26.6%) off, and the first misses. 49 more measured values have no calculated one. A measured peak's assignment to a bonding is itself often inferred, and some were measured on another shell, as Ga's and Ge's 3d. Of the shifts in the first two groups, O's 12 were 0.50 eV (32.1%) off. As a test of the frozen core, HSE06's shifts between gas molecules were set against all-electron ΔSCF in PySCF: O 1s was, on average over 15 shifts, 0.02 eV (1%) off. Each value is one atom's, in one small model, and atoms of one bonding differ by a few tenths of an eV in a glass. The core is frozen but for the hole."}], "members": [{"member": "50%: interstitial H, 4.7 Å into the amorphous InGaZnO₄ from interface 1: O241, 3.5 Å from the defect's centre, with bonds to two Zn, one Ga and one In", "note": "With the defect in charge +1, 20 bonds beyond the defect's own atoms have formed or broken, so the changes include a rearrangement of the stack. Going by the potential at this atom in our DFT code's HSE06, a cell of twice the area would add -0.13 eV to its line."}, {"member": "50%: interstitial H, 4.7 Å into the amorphous InGaZnO₄ from interface 1: O90, bonded to the added H, with bonds to one Ga, one H and one In", "note": "With the defect in charge +1, 20 bonds beyond the defect's own atoms have formed or broken, so the changes include a rearrangement of the stack. Going by the potential at this atom in our DFT code's HSE06, a cell of twice the area would add +0.22 eV to its line.", "HSE06": 1.73, "r²SCAN": 1.68, "PBEsol": 1.5}, {"member": "75%: interstitial H, 6.8 Å into the amorphous In₃GaZn₂O₈ from interface 2: O242, bonded to the added H, with bonds to two In, one H and one Zn", "HSE06": 2.57, "r²SCAN": 2.51, "PBEsol": 2.3}]}]}